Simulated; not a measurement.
{"formula": "NaVF4", "space_group": "P2_1/c", "property": "orbital make-up of the electronic states", "method": {"name": "r²SCAN+U (U = 1 eV on V), with Löwdin's projections of the states", "program": "our DFT code", "known_error": "In our tests on eleven compounds of Cr to Ni, VASP's U, which acts on other orbitals than our DFT code's, gave the d states 1 to 9 points more of the valence edge, in one made the lowest empty state another band's, and moved the d states' centre up by up to 0.4 eV and the anion's p down by up to 0.6 in the five where those were compared, while another choice of orbitals often changes a share by 10 to 60% of itself."}, "notes": ["Our DFT code projects the states on free atoms' orbitals, made orthogonal by Löwdin's method, and our own script averages over energy, so counts and shares are approximate.", "A shell's centre is the mean energy of the middle 80% of its filled states, over all its element's atoms, and its marks are the means around their 10% and 90% points. Its count includes its share of the bonds, so a formally empty shell has one too.", "What a shell has below the lowest energy that is counted, as in the 2s bands of N, O and F, is left out, so its count can be short.", "Energies are from the valence-band top, and states are counted down to −12 eV. A shell may have gaps between its marks, so its centre is a mean and needn't be a level. Weight in a distant band can pull a mark far out, and the centre too.", "The U lowers the filled states of the shell that it acts on and raises the empty ones, so these figures depend on its size.", "The shares of the highest filled and the lowest empty state are means over any states that are degenerate with them. Those within 0.3 eV can differ, since a flatter band nearby can outweigh that state.", "The rest of the states lies in shells that aren't named, such as most elements' outer s, or in no orbital, as between the atoms. Most metals' empty p shells aren't projected on, so their neighbours' counts and shares take in part of that weight.", "The remaining notes are on the crystal's structure and ground state.", "In our tests on five chlorides and bromides, the gap in r²SCAN with a U was up to 1.5 eV too narrow. We have tested no fluoride, whose gap may be several eV too narrow.", "r²SCAN+U can choose the wrong magnetic order, or give one to a crystal that really has none."], "caution": "The crystal's structure or ground state is in some doubt; see the notes after the results.", "values": {"filled_shells": {"V 3d": {"electrons_per_atom": 2.9, "centre_eV": -2.34, "lower_mark_eV": -6.2, "upper_mark_eV": 0.0}, "F 2p": {"electrons_per_atom": 5.7, "centre_eV": -4.72, "lower_mark_eV": -6.3, "upper_mark_eV": -3.6}}, "shares_within_0.3_eV_of_the_valence_band_top_percent": {"V 3d": 82, "F 2p": 17, "the rest": 2}, "shares_within_0.3_eV_of_the_conduction_band_bottom_percent": {"V 3d": 88, "F 2p": 11, "the rest": 1}, "shares_of_the_highest_filled_state_percent": {"V 3d": 80, "F 2p": 18, "the rest": 2}, "shares_of_the_lowest_empty_state_percent": {"V 3d": 90, "F 2p": 9, "the rest": 1}}, "structure": {"cell": {"a": 7.836, "b": 5.285, "c": 7.549, "beta": 100.88}, "sites": [["Na", "4e", 0.1413, 0.216, 0.3839], ["V", "4e", 0.3281, 0.7421, 0.1978], ["F", "4e", 0.1254, 0.545, 0.1887], ["F", "4e", 0.1931, 0.0243, 0.1178], ["F", "4e", 0.3271, 0.6274, 0.9464], ["F", "4e", 0.4572, 0.066, 0.7969]], "relaxed_in": "r²SCAN+U (U = 1 eV on V)", "starting_structure": "a calculated one from the Materials Project"}, "ground_state": {"method": "r²SCAN+U", "program": "our DFT code", "energy_above_hull_meV_per_atom": 0, "magnetic_order": "antiferromagnetic"}, "notes_on_the_results": {"notes": ["The remaining notes are on the crystal's structure and ground state.", "The electrons with a U may settle in several states, and this is the lowest that a search found in this cell."]}, "run_times": {"this_property": ["Our DFT code, r²SCAN+U single point with density of states (24 atoms, 80 k-points, 704-point k-mesh for the density of states, spin-polarised): 3.5 min on 16 vCPUs (AMD EPYC)."]}}